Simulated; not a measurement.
{"film": "amorphous La₂Si₂O₇", "guest": "Ru", "charge": "0", "method": "Plane-wave PAW DFT in our DFT code, at Γ, in fixed periodic cells with one added atom of the guest. Many starts were proposed by a learned potential, and r²SCAN found every structure here, with a cutoff of 330 eV, coarse grids and a held total spin. Energies are single points at those structures, with a free spin and the program's search for lower electronic states, in r²SCAN, r²SCAN+rVV10 and PBEsol at 570 eV, and in HSE06 and DD-PBE0 at 510 eV. (The cutoffs are smooth, and the program's warnings quote their upper ends, 10% higher.) Another method may prefer another site, spin or path than r²SCAN's. DD-PBE0 is PBE0 with 1/ε∞ of exact exchange, here 0.31. A full shell with a wide gap was tested for a magnetic state only in r²SCAN. There is no spin–orbit coupling, and no thermal or zero-point term. A cell's highest filled and lowest empty Kohn–Sham levels are given where they lie at the guest, shifted for its images, which can put them outside the gap.", "cells": "The film is modelled by 6 periodic cells, with no surface, which were chosen from 8 for a low energy, a wide gap and few dangling bonds. First the learned potential PET-MAD-S 1.6 quenched them from the melt at a median rate of about 70 K/ps, with springs to keep hot anions from pairing. r²SCAN, in an earlier build of our DFT code, then aged each by keeping whichever of over 100 local disturbances lowered it, and r²SCAN+rVV10 relaxed it to zero stress. This record uses 2 of them.", "check_against_measurements": "This film and charge haven't been checked. In the method's main check, which it missed, singly charged ions' barriers in SiO₂ and As₂Se₃ were about a quarter too low. Six looser comparisons were from 56% too low to 31% too high, and four disputed or doubtful measurements were missed by factors of 2 to 9.", "known_errors": "Cells' barriers scatter by a median 21% of their mean. A missed chain leaves a barrier too high, and a missed site too low. Searched twice as hard from another seed, 11 barriers under 2.8 eV moved by a mean of 7% (37% at worst). Higher ones are usually too high: 11 moved by a mean of 12% (39% at worst), mostly downwards. The RPA, at r²SCAN's structures, differed from 113 full shells' barriers by a mean of 4%, and VASP's r²SCAN from 14 barriers by 1%. In cells four times as large, 9 barriers at charge +1 moved by a mean of 1.4%, and 3 other saddles weren't found again. Real films have rarer and deeper traps, and other defects, than a few small cells do.", "film_alone": {"atoms_in_a_cell": {"La": 20, "O": 70, "Si": 20}, "density_g_per_cm3": 4.71, "r²SCAN_permittivity_at_Γ_as_a_median_of_three_cells": {"static": 13.55, "optical": 3.24}, "gap_at_Γ_eV": {"r²SCAN": 4.78, "r²SCAN+rVV10": 4.72, "PBEsol": 4.19, "HSE06": 6.01, "DD-PBE0": 7.32}}, "definitions": "A cell's barrier is the highest top on the lowest chain of hops found that takes the guest from its lowest site to a site at least 10 Å away, and counts from the lowest site. The search, in r²SCAN, pulled the guest from the low sites in many directions, ran elastic bands between some of them, converged the saddles that mattered, and relaxed to both sides of each. The other methods were run only at the first site and r²SCAN's one or two highest tops, so they can miss their own highest. It's that atom's own barrier, with no field and no other defect. The charge is the whole cell's, and the barrier has no correction for its images. The film's strain energy is that of its atoms as they stand, with the guest taken away, over the untouched film. Its lasting change compares the last site with the first, each emptied and relaxed. Two of the film's atoms count as bonded up to 0.33 Å over their covalent radii's sum, unless both are Si, Ge, B or P and they share two or more N, O or C neighbours. A bond is listed as broken or made only if their distance also changes by over 0.5 Å, and a metal's contacts with metals, Si or Ge aren't listed.", "this_charge's_mean_energy_over_the_stablest_at_mid-gap_eV": {"r²SCAN": 1.62, "HSE06": 1.98}, "mean_barrier_eV": {"r²SCAN": 2.15, "r²SCAN+rVV10": 2.16, "PBEsol": 2.05, "HSE06": 2.11, "DD-PBE0": 2.12}, "methods_spread_percent_of_r²SCAN's": 5, "methods_agree_on_the_cells'_order": true, "rates": {"about": "log₁₀ of the rate a second of such a move, from each method's mean barrier, with an assumed prefactor of 10¹³ a second, no field, and the film and the charge unchanged. An error of 0.2 eV is 1.5 powers of ten at 400 °C.", "100 °C": {"r²SCAN": -16.0, "r²SCAN+rVV10": -16.2, "PBEsol": -14.7, "HSE06": -15.5, "DD-PBE0": -15.6, "r²SCAN's_slowest_and_fastest_cells": [-17.6, -14.3]}, "400 °C": {"r²SCAN": -3.1, "r²SCAN+rVV10": -3.2, "PBEsol": -2.3, "HSE06": -2.8, "DD-PBE0": -2.9, "r²SCAN's_slowest_and_fastest_cells": [-4.0, -2.1]}}, "by_cell": {"cell 1": {"search": "13 paths that a learned potential proposed, 282 pulls and 29 bands met 201 sites and 57 converged saddles, in 15,506 force calls, of which the last 4,012 gained little or nothing.", "barrier_eV": {"r²SCAN": 2.27, "r²SCAN+rVV10": 2.3, "PBEsol": 2.13, "HSE06": 2.15, "DD-PBE0": 2.17}, "r²SCAN": {"lowest_site": {"film's_bonds_changed": {"made": {"La–O": 1}}, "neighbours_Å": "O 2.09, O 2.10, O 2.16, O 2.26, La 2.90", "guest's_Bader_charge_e": 0.27, "cell's_moment_μB": 0, "highest_filled_level": {"over_the_film's_valence_edge_eV": 2.57, "share_on_the_guest": 0.7}, "lowest_empty_level": {"over_the_film's_valence_edge_eV": 4.73, "share_on_the_guest": 0.38}, "film's_strain_energy_eV": 1.11, "atoms_within_3.6_Å_of_the_guest_xyz": "O -1.96 0.68 -0.27; O 1.97 -0.34 -0.66; O 0.78 1.19 1.62; O -0.56 -1.53 -1.56; La -0.50 -0.79 2.75; La -1.27 0.66 -2.74; La 2.04 2.34 -0.11; La -1.40 2.40 1.46; Si 2.18 -0.54 -2.25; Si -3.22 -0.05 0.49; Si 0.44 -2.74 -2.03; O 0.24 2.81 -1.97; O 1.30 0.42 -3.20; O 0.99 -2.45 2.34; La 2.60 -2.28 0.78"}, "highest_top": {"distance_from_the_lowest_site_Å": 4.7, "film's_bonds_changed_since_then": {"broken": {"La–O": 2}, "made": {"La–O": 1}}, "neighbours_Å": "O 2.12, O 2.20, O 2.26, La 2.34, Si 2.50", "guest's_Bader_charge_e": 0.29, "cell's_moment_μB": 0.0, "guest's_Hirshfeld_moment_μB": 0.09, "highest_filled_level": {"over_the_film's_valence_edge_eV": 1.84, "share_on_the_guest": 0.67}, "lowest_empty_level": {"over_the_film's_valence_edge_eV": 3.21, "share_on_the_guest": 0.56}, "film's_strain_energy_eV": 1.33, "atoms_within_3.6_Å_of_the_guest_xyz": "O 0.11 1.81 -1.11; O 0.21 -1.84 1.19; O 2.15 -0.71 0.00; La -1.52 1.43 1.07; Si 1.32 -2.12 -0.07; O 0.59 -2.42 -1.43; O -2.84 -0.23 -0.65; La -1.49 0.67 -2.48; La 2.33 1.01 -1.70; O -0.43 -0.04 3.06; Si 0.39 -1.40 2.81; O 0.75 0.13 -3.29"}, "hops": [{"top_eV": 0.9, "neighbours_at_the_top_Å": "O 2.03, O 2.10, O 2.17, La 2.84", "next_site_eV": 0.3, "neighbours_there_Å": "O 1.95, O 2.08, O 2.14, La 2.64", "guest_moves_Å": 2.0, "film's_largest_move_Å": 0.9}, {"top_eV": 1.31, "top_is": "the highest point of a pull or a band, as no saddle converged", "neighbours_at_the_top_Å": "O 2.16, O 2.17, O 2.17, La 2.42, O 2.67, La 2.88", "next_site_eV": 1.03, "neighbours_there_Å": "O 2.15, O 2.17, O 2.19, La 2.46, O 2.51, La 2.85", "guest_moves_Å": 0.9, "film's_largest_move_Å": 1.2}, {"top_eV": 2.27, "neighbours_at_the_top_Å": "O 2.12, O 2.20, O 2.26, La 2.34, Si 2.50", "next_site_eV": 1.08, "neighbours_there_Å": "O 2.10, O 2.15, O 2.19, O 2.34, La 2.52", "guest_moves_Å": 3.4, "film's_largest_move_Å": 1.4, "lesser_sites_passed": 4}, {"top_eV": 1.45, "neighbours_at_the_top_Å": "O 2.16, O 2.23, O 2.24, O 2.40, O 2.55, La 2.60, La 3.04", "next_site_eV": 1.12, "neighbours_there_Å": "O 2.19, O 2.21, O 2.21, O 2.27, La 2.79, La 2.85, La 3.05", "guest_moves_Å": 0.9, "film's_largest_move_Å": 0.7}, {"top_eV": 1.55, "neighbours_at_the_top_Å": "O 2.12, O 2.20, O 2.29, O 2.67, La 2.88", "next_site_eV": 0.96, "neighbours_there_Å": "O 2.08, O 2.21, O 2.22, O 2.29, La 2.80, La 2.97", "guest_moves_Å": 1.0, "film's_largest_move_Å": 1.5, "lesser_sites_passed": 2}, {"top_eV": 1.99, "top_is": "a site with next to no barrier beside it", "neighbours_at_the_top_Å": "O 2.10, O 2.18, O 2.24, O 2.37, La 2.80", "next_site_eV": 1.99, "neighbours_there_Å": "O 2.10, O 2.18, O 2.24, O 2.37, La 2.80", "guest_moves_Å": 3.1, "film's_largest_move_Å": 1.2, "lesser_sites_passed": 4}], "film's_bonds_changed_at_the_end": {"broken": {"La–O": 4}, "made": {"La–O": 2}}, "lasting_change_in_the_film_eV": 0.0}}, "cell 2": {"search": "11 paths that a learned potential proposed, 318 pulls and 14 bands met 177 sites and 52 converged saddles, in 14,467 force calls, of which the last 4,295 gained little or nothing.", "barrier_eV": {"r²SCAN": 2.02, "r²SCAN+rVV10": 2.03, "PBEsol": 1.97, "HSE06": 2.06, "DD-PBE0": 2.07}, "r²SCAN": {"lowest_site": {"film's_bonds_changed": {"broken": {"La–O": 1}}, "neighbours_Å": "O 1.96, O 2.12, O 2.55", "guest's_Bader_charge_e": 0.13, "cell's_moment_μB": 2.0, "guest's_Hirshfeld_moment_μB": 1.71, "highest_filled_level": {"over_the_film's_valence_edge_eV": 2.49, "share_on_the_guest": 0.7}, "lowest_empty_level": {"over_the_film's_valence_edge_eV": 3.9, "share_on_the_guest": 0.67}, "film's_strain_energy_eV": 0.58, "atoms_within_3.6_Å_of_the_guest_xyz": "O -0.12 1.48 -1.28; O -0.06 -0.97 1.89; O 0.54 -2.46 -0.39; Si 1.10 -0.31 2.76; La -2.36 2.00 -0.35; La -0.42 0.10 -3.15; O -2.17 1.28 1.94; La -1.33 -2.79 0.96; La 2.87 -1.52 -0.30; O 0.89 1.35 2.86; O 3.06 0.83 -0.92; La 1.53 2.94 -0.29; Si 0.57 -2.88 -1.95; O 2.56 -0.78 2.35; O -0.70 3.46 0.60"}, "highest_top": {"distance_from_the_lowest_site_Å": 4.5, "film's_bonds_changed_since_then": {"broken": {"La–O": 2}, "made": {"La–O": 2}}, "neighbours_Å": "O 2.16, O 2.21, O 2.56, La 2.92, La 3.17, La 3.18", "guest's_Bader_charge_e": 0.2, "cell's_moment_μB": 2.0, "guest's_Hirshfeld_moment_μB": 1.65, "highest_filled_level": {"over_the_film's_valence_edge_eV": 2.44, "share_on_the_guest": 0.78}, "lowest_empty_level": {"over_the_film's_valence_edge_eV": 3.84, "share_on_the_guest": 0.71}, "film's_strain_energy_eV": 0.73, "atoms_within_3.6_Å_of_the_guest_xyz": "O -2.14 0.23 -0.16; O 2.15 0.47 -0.01; O 0.75 1.73 -1.72; Si -2.04 -0.72 -1.53; Si 1.70 2.00 -0.41; O -1.50 -2.11 -0.91; La 1.75 -1.10 2.06; O 0.80 2.82 0.65; O 0.12 -2.70 1.34; O -1.19 -0.26 -2.81; O -0.49 -0.48 3.05; La 1.60 -0.58 -2.67; La -1.98 -1.83 1.69; O 2.40 -2.34 -0.96"}, "hops": [{"top_eV": 1.28, "neighbours_at_the_top_Å": "O 2.06, O 2.59, O 2.70, O 2.72, La 2.91, La 2.92", "next_site_eV": 0.22, "neighbours_there_Å": "O 1.91, O 2.05, La 2.83, La 3.09", "guest_moves_Å": 1.0, "film's_largest_move_Å": 2.0, "lesser_sites_passed": 2}, {"top_eV": 1.51, "neighbours_at_the_top_Å": "O 2.09, O 2.14, O 2.28, La 2.59, La 2.95", "next_site_eV": 1.18, "neighbours_there_Å": "O 2.24, O 2.24, O 2.31, O 2.45, La 2.83, La 2.85, La 2.90", "guest_moves_Å": 3.2, "film's_largest_move_Å": 1.7, "lesser_sites_passed": 2}, {"top_eV": 2.02, "neighbours_at_the_top_Å": "O 2.16, O 2.21, O 2.56, La 2.92, La 3.17, La 3.18", "next_site_eV": 1.18, "neighbours_there_Å": "O 2.16, O 2.23, O 2.47, O 2.48, La 2.75", "guest_moves_Å": 2.8, "film's_largest_move_Å": 1.5, "lesser_sites_passed": 1}, {"top_eV": 1.78, "neighbours_at_the_top_Å": "O 2.02, O 2.06, O 2.64, La 2.82, La 2.94", "next_site_eV": 1.24, "neighbours_there_Å": "O 2.10, O 2.22, O 2.30, O 2.45, La 2.82, La 2.93, La 2.94, La 2.98", "guest_moves_Å": 5.0, "film's_largest_move_Å": 0.7, "lesser_sites_passed": 3}, {"top_eV": 1.87, "neighbours_at_the_top_Å": "O 2.14, O 2.31, O 2.40, O 2.54, O 2.68, La 2.88, La 2.97", "next_site_eV": 0.99, "neighbours_there_Å": "O 1.98, O 2.15, O 2.53, La 3.13", "guest_moves_Å": 2.9, "film's_largest_move_Å": 1.6, "lesser_sites_passed": 1}, {"top_eV": 1.4, "neighbours_at_the_top_Å": "O 2.01, O 2.17, O 2.32, La 2.67, O 2.71, La 2.79", "next_site_eV": 1.24, "neighbours_there_Å": "O 2.04, O 2.13, O 2.39, La 2.62, La 2.75", "guest_moves_Å": 1.5, "film's_largest_move_Å": 1.1}], "film's_bonds_changed_at_the_end": {"broken": {"La–O": 3}, "made": {"La–O": 3}}, "lasting_change_in_the_film_eV": 0.23}}}, "run_times": ["further relaxations at one charge, in r²SCAN at the searches' cutoff, in our DFT code, 2 runs (111 atoms): 2,122 to 3,218 s each on 16 vCPUs (AMD EPYC).", "a stretch of the search for hops, in r²SCAN at the searches' cutoff, in our DFT code, 5 runs (111 atoms): 4 to 9,225 s each on 16 vCPUs (AMD EPYC, Intel Xeon).", "searches for saddles and their ends with a learned potential, and not DFT, 4 runs (111 atoms): 653 to 933 s each on one shared H100.", "saddles from proposed paths, in r²SCAN at the searches' cutoff, in our DFT code, 2 runs (111 atoms): 10,833 to 12,376 s each on 16 vCPUs (AMD EPYC, Intel Xeon).", "a stretch of the search for hops, in r²SCAN at the searches' cutoff, in our DFT code, 2 runs (111 atoms): 1,045 to 2,813 s each on one H100.", "bands that could complete a lower chain, in r²SCAN at the searches' cutoff, in our DFT code, 2 runs (111 atoms): 65 to 209 s each on one H100.", "single points in r²SCAN, with the search for lower states, in our DFT code, 7 runs (110 to 111 atoms): 127 to 4,505 s each on 8 vCPUs (AMD EPYC, Intel Xeon).", "single points in r²SCAN, then r²SCAN+rVV10, then PBEsol, with the search for lower states, in our DFT code, 5 runs (111 atoms): 312 to 3,031 s each on 8 vCPUs (AMD EPYC, Intel Xeon).", "single points in HSE06, then DD-PBE0, with the search for lower states, in our DFT code, 5 runs (111 atoms): 45 to 85 s each on one H100.", "relaxations of the film with the guest taken out, in r²SCAN at the searches' cutoff, in our DFT code, 2 runs (110 atoms): 1,048 to 1,134 s each on 4 vCPUs (Intel Xeon)."]}